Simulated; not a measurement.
{"formula": "Tb6IrBr10", "space_group": "P-1", "property": "electronic permittivity and Born charges", "method": {"name": "HSE06 perturbation theory, with the ions held, on the structure from r²SCAN+rVV10, in its magnetic order", "program": "our DFT code", "known_error": "In our tests of HSE06 on 15 magnetic insulators, beside four in which it gave no value or didn't finish, the electronic permittivity was typically 6% from the measured one, and no crystal's mean error was much over 10%, except in two compounds of Eu, whose values were 20 and 51% too high, but no tested crystal had 4f in the core."}, "notes": ["The structure's stability wasn't tested in HSE06.", "The values leave out spin–orbit coupling.", "The remaining notes are on the crystal's structure and ground state.", "Tb is calculated as trivalent, with its 4f electrons held in the core, so their moment and levels are left out. Its PAW file is pslibrary's, regenerated with an added f projector that was set by agreement with VASP.", "The ground state's values with spin–orbit coupling are our DFT code's without it, plus the changes that VASP finds in r²SCAN, since our DFT code can't add it with our PAW files that hold 4f electrons in the core.", "r²SCAN+rVV10 can choose the wrong magnetic order, or give one to a crystal that really has none."], "caution": "Some of these results are doubtful; see the notes after them.", "structure": {"cell": {"a": 7.26, "b": 9.02, "c": 9.124, "alpha": 108.94, "beta": 97.29, "gamma": 106.22}, "sites": [["Tb", "2i", 0.0259, 0.7, 0.9069], ["Tb", "2i", 0.1251, 0.0439, 0.7456], ["Tb", "2i", 0.3753, 0.144, 0.1849], ["Ir", "1a", 0, 0, 0], ["Br", "2i", 0.0902, 0.3714, 0.8217], ["Br", "2i", 0.1968, 0.7292, 0.6386], ["Br", "2i", 0.2676, 0.088, 0.4637], ["Br", "2i", 0.3681, 0.4695, 0.2784], ["Br", "2i", 0.4483, 0.8172, 0.0871]], "relaxed_in": "r²SCAN+rVV10", "starting_structure": "a calculated one from the Materials Project"}, "values": {"electronic_permittivity": null, "refractive_index": null, "principal_refractive_indices": null, "birefringence": null, "reflectance_below_the_gap": null, "electronic_polarisability_Å3_per_formula_unit": null, "electronic_permittivity_tensor": null, "born_charges_e": null}, "ground_state": {"method": "r²SCAN+rVV10", "program": "our DFT code", "energy_above_hull_meV_per_atom": 0, "magnetic_order_without_4f_moments": "ferromagnetic", "kind_of_order_is_decided_in_this_method": false}, "notes_on_the_results": {"notes": ["The numbers that follow are only as calculated, and are too unsure to count as results. The response to a field didn't converge with the k-points of our usual mesh, and a run on a finer one gave no result.", "Electronic permittivity ε∞, with the ions held: principal values of 4.66, 5.30 and 5.76, with a mean of 5.24. Well below the gap and above the vibrations, the mean gives a refractive index of 2.289, and the birefringence is 0.240.", "Born charges in e, as means over directions, with their range over an element's sites: Tb +2.72 to +3.13, Ir −4.37, Br −1.42 to −1.09.", "Where the gap without exact exchange is narrow or closed, as it is here, HSE06's electronic permittivity can be far off.", "The remaining notes are on the crystal's structure and ground state.", "The magnetic order is undecided, since a rougher run with opposed spins, which are slight within the atomic spheres, ended near or below parallel spins and wasn't followed up.", "The ground state's band edges weren't searched for again with spin–orbit coupling, so its gap with that may be too wide.", "In r²SCAN+rVV10, a gap as narrow as this crystal's is often half the real one, or less."]}, "run_times": {"this_property": ["Our DFT code, HSE06 single point (17 atoms, 18 k-points, spin-polarised): 10 min on 16 vCPUs (AMD EPYC).", "Our DFT code, HSE06 DFPT permittivity and Born charges with their ground state (17 atoms, 18 k-points, spin-polarised): 35 min on 32 vCPUs (AMD EPYC).", "Our DFT code, PBEsol single point, 2 runs (17 atoms, spin-polarised): 40 s (36 k-points) and 54 s (180 k-points) on 16 vCPUs.", "Our DFT code, PBEsol single point with band energies, 3 runs (17 atoms, 180 k-points, spin-polarised): from 61 s (bands at 61 k-points) to 2.4 min (bands at 244 k-points) on 16 vCPUs (AMD EPYC), summing to 4.7 min.", "Our DFT code, HSE06 DFPT permittivity and Born charges with their ground state, unfinished (17 atoms, 80 k-points, spin-polarised): 20 h on 32 vCPUs (Intel Xeon).", "Together these used 663 vCPU-hours."]}}